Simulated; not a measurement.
{"formula": "K3Ce2NpSe6", "space_group": "C2/m", "property": "magnetic ordering temperature, exchange couplings and magnons", "method": {"name": "r²SCAN+rVV10 fit to collinear orders' energies, with a classical Monte Carlo", "program": "The DFT code and UppASD 6.0.2", "known_error": "Our tests had too few crystals with such spins to give its error."}, "notes": ["These values belong to the calculated collinear order, which may well not be the real one, and another order would have others.", "Because of the f moments of Ce and Np, none of the figures below is given as a value.", "The Curie–Weiss temperature is much rougher than an ordering temperature, and can have the wrong sign where couplings compete.", "The remaining notes are on the crystal's structure and ground state.", "r²SCAN leaves the 4f electron of trivalent Ce at the Fermi level, which can make an insulator a metal. A partly filled 4f shell has several states in r²SCAN, and a calculation can end in one that is up to 0.1 eV per atom above the lowest.", "A partly filled 5f shell has several states in r²SCAN, and a calculation can end in one that is up to 0.1 eV per atom above the lowest, with another gap and another ranking of the magnetic orders.", "The ground state's moments on neptunium are the spins alone, without the orbital moments that spin–orbit coupling brings. The real moments on neptunium, and their order, may be quite different, or they may vanish.", "r²SCAN puts the filled 5f levels of neptunium too high and the empty ones too low, so the real gap may be much wider than r²SCAN's.", "r²SCAN+rVV10 can choose the wrong magnetic order, or give one to a crystal that really has none."], "caution": "Some of these results are doubtful; see the notes after them.", "structure": {"cell": {"a": 7.533, "b": 13.048, "c": 7.938, "beta": 108.44}, "sites": [["K", "2a", 0, 0, 0], ["K", "4g", 0, 0.3326, 0], ["Ce", "4h", 0, 0.1666, 0.5], ["Np", "2d", 0, 0.5, 0.5], ["Se", "4i", 0.2408, 0, 0.7131], ["Se", "8j", 0.2361, 0.3348, 0.713]], "relaxed_in": "r²SCAN+rVV10", "starting_structure": "a calculated one from the Alexandria database"}, "values": {"curie_temperature_K": null}, "ground_state": {"method": "r²SCAN+rVV10", "program": "dft", "energy_above_hull_meV_per_atom": 0, "magnetic_order": "ferromagnetic", "kind_of_order_is_decided_in_this_method": false}, "notes_on_the_results": {"notes": ["The couplings are from the energies of collinear orders, with the relaxed crystal held. 16 runs were made, in cells of up to 24 atoms, of which 2 are left out, for moments that changed their sizes or directions. The k-meshes have 30 to 60 points.", "They are fitted to E = −Σ J e·e over pairs of unit vectors, so a positive J favours parallel spins. There are 8 couplings, out to 7.9 Å, which take in those of longer bonds. Of the couplings, 1 is too small to tell from none, and taken as none. The fit has no separate term for 4 bonds within that reach, the shortest at 7.53 Å, so their couplings are either missing or taken in by others. The fit misses the energies by 0.30 meV per spin, where those energies span 92 meV per spin. The spins are Ce 1.0 and Np 4.0 μB, by the orders' net moments. Spin–orbit coupling is left out, and the functional describes the f moments of Ce and Np badly, so what follows may be far from the truth.", "The chief couplings in meV, each with the first atom's number of such neighbours: Ce–Ce +57.7 (1 at 4.35 Å), +12.5 (2 at 4.35 Å), −18.8 (4 at 7.53 Å), +12.5 (2 at 7.53 Å); Ce–Np +27.0 (1 at 4.35 Å), +14.4 (2 at 4.35 Å); Np–Np −133.9 (2 at 7.53 Å).", "All of one atom's couplings add up to: Ce +88.3, Np −156 meV.", "Cooled in UppASD, the model ends in a spiral or canted state, 88 meV per spin below this order. That gain is 96.2% of the cooled state's energy. In that state the Np–Np pairs at 7.53 Å that are parallel in this order have a mean cosine of −1.00, and the Ce–Ce pairs at 7.53 Å that are parallel in this order have a mean cosine of −0.33.", "In a classical Monte Carlo (UppASD) the cooled state orders at 155 K, against 1060 K in mean field. That state isn't the collinear order that was calculated. In one direction its order has next to no stiffness, since its layers or chains are hardly coupled or since couplings cancel, and a lone layer or chain of such spins never quite orders. So the Monte Carlo's figure is only an estimate: the temperature at which the order spreads across the finite sample that was simulated, or across one of its layers. Whether and where the real crystal orders would depend on its anisotropy and on quantum fluctuations, which are left out. The Curie–Weiss temperature is −715 K for these classical spins.", "With the same couplings, quantum spins that all had one S would have mean-field and Curie–Weiss temperatures (S + 1)/S times as large as these classical ones. But the model's moments differ in size, and if the real spins do too, no such factor holds.", "The remaining notes are on the crystal's structure and ground state.", "The magnetic order is undecided, since the lowest states are too close to rank with confidence.", "The gap depends on the order: in r²SCAN+rVV10 and on the same k-points, another state, with opposed spins and no net moment, has a gap that is 0.05 eV wider."]}, "run_times": {"this_property": ["r²SCAN+rVV10 single point, 16 runs (spin-polarised): from 1.7 min (12 atoms, 60 k-points) to 36 min (24 atoms, 32 k-points) on 16 vCPUs, summing to 3.5 h.", "r²SCAN+rVV10 single point, with its SCF unconverged (24 atoms, 32 k-points, spin-polarised): 13 min on 16 vCPUs (Intel Xeon).", "UppASD, classical Heisenberg Monte Carlo temperature scan with the model's ground state (3 spins and 16 couplings per cell, supercells of some thousands of spins): 46 s on 16 vCPUs (AMD EPYC).", "Together these used 60 vCPU-hours."]}}